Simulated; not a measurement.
{"property": "binding of a point defect to a dislocation", "host": "CdTe", "host_structure": "zinc-blende", "dislocation": "perfect screw dislocation", "burgers_vector": "1/2⟨110⟩, 4.64 Å long", "line": "⟨110⟩", "form": "shuffle set, in the middle of a six-membered ring (rings as seen along the line)", "defect": "O in place of Te", "series": ["Substitutes for Te, and its vacancy, at the perfect screw dislocation (shuffle set) in CdTe, by defect", "O in place of Te at the dislocations of CdTe, by dislocation"], "definition": "The defect's energy in the perfect crystal less that at its best place found at the core, each over the same cell without it, so that a positive value means attraction. The defect is defined by the atoms added and removed, and may take any shape. The main value has the Fermi level at the middle of each method's own gap, and on each side the charge that HSE06 makes stable there, among those found. The cores' own bands keep their filling.", "cell": "A periodic cell of 576 atoms, 18.5 Å long along the line, has two straight dislocations of opposite sign. Each lies 23 Å from the nearest other, and the cell was strained to cancel its mean stress, except along the line. They were begun undissociated, and the cell is too small for widely split partials. One dislocation takes the defect.", "method": "Plane-wave PAW DFT in our DFT code, at 0 K, with no vibrations or spin–orbit coupling. Every run has a cutoff of 330 eV (the middle of its fade, and below the program's default for many elements), with our DFT code's larger frozen core for Cd and Te, and Gaussian smearing of 0.01 eV. r²SCAN relaxed the structures, at its own lattice. The values in HSE06 and a dielectric-dependent r²SCAN hybrid (13.3% exact exchange, which is 1/ε∞ in r²SCAN) are single points on those. Each supercell's energy follows our DFT code's search for lower electronic states, magnetic ones included. The reference is a perfect supercell of 576 atoms with the same length along the line. Forces are under 0.02 eV/Å, at the k-point (¼, ¼, ¼). Charged cells have Kumagai and Oba's correction, with r²SCAN's static permittivity (a mean of 10.7), and the two cells are aligned by the potential at the atoms farthest from the cores. A charge counts only where our own test finds its carriers bound to the defect, and not spread through the cell or along a core. A carrier that only a hybrid's own relaxation would trap is missed.", "search": "At the core the learned potential PET-MAD made 57 relaxations, from unlike sites and from random leaps. At each charge of the main search another learned potential relaxed 37 starts. DFT relaxed 15 structures: the lowest of those and some sites picked for their strain or bonding, and at other charges its own lowest and some with a bond opened. The perfect crystal was searched likewise, with 10 in DFT.", "known_errors": "This kind of calculation missed its small check against measurements. In Si, r²SCAN binds neutral O 44% and neutral B 90% more strongly than measured, and neutral Au 53% more weakly, though measurements average over sites. A weaker check of sites, mostly against images of nitride alloys, passed with 9 of 10: in eight cases in GaN, AlN and diamond (four from one experiment) r²SCAN puts the solute on the observed side of the core, as its size alone would, and in GaN it picks the dislocation that gathers more Al, but not the one that gathers more Mg. Binding energies in other hosts, and the charge levels, are unchecked. In 15 repeats, a cell with 1.8 times the atoms changed r²SCAN's binding by 0.025 eV (3%) on average, and by up to 0.08 eV (20%) for a charged dopant in GaAs. In 5, a longer line changed it by 0.016 eV (1%) on average. In 29 random cases, two searches from different seeds, one twice as wide and neither with exchanges of atoms, gave main values within 0.05 eV in 25. For a vacancy and an interstitial in SiC they differed by 0.6 and 0.7 eV (19 and 66%). In 6 cases the energy at some charge differed by over 0.1 eV, so the other charges and the levels are less sure. On 67 bindings in 14 semiconductors, r²SCAN in VASP differed by 0.024 eV (2%) on average, and at most by 0.18 eV (43%), for Cu in InP. That leaves out five in which VASP ended in another spin state, and those in which it gave no value. In 58 tests of r²SCAN, PBEsol and RPBE on small cells, these settings gave forces within 0.5% of those at 600 eV with the default cores.", "charge": {"at_the_core": 0, "in_the_perfect_crystal": 0}, "binding_energy_eV": {"r²SCAN": 0.56, "HSE06": 0.76, "dielectric-dependent r²SCAN hybrid": 0.71}, "agreement": "All find attraction. They span 0.20 eV, or 30% of their mean size.", "second_code": {"about": "r²SCAN single points on the same structures and k-points, in VASP at 520 eV with its own PAW files and from the same starting moments, with the charge 0 on both sides.", "binding_eV": {"VASP": 0.54, "our DFT code": 0.56}}, "by_charge": {"+2": {"r²SCAN at the core": "3 Cd at 2.08–2.16 Å, 0.0 μB, and metastable, as freeing carriers to a band gains 0.08 eV", "r²SCAN in the perfect crystal": "leaves holes in a band"}, "+1": {"r²SCAN at the core": "3 Cd at 2.08–2.16 Å, 1.0 μB, and metastable, as freeing carriers to a band gains 0.29 eV", "r²SCAN in the perfect crystal": "not calculated"}, "0": {"r²SCAN at the core": "3 Cd at 2.11–2.14 Å, 0.0 μB", "r²SCAN in the perfect crystal": "4 Cd at 2.28 Å, 0.0 μB", "binding_eV": {"r²SCAN": 0.56, "HSE06": 0.76}}, "−1": {"r²SCAN at the core": "not calculated", "r²SCAN in the perfect crystal": "4 Cd at 2.25–2.26 Å, 1.0 μB, and metastable, as freeing carriers to a band gains 0.24 eV"}, "−2": {"r²SCAN at the core": "leaves electrons in a band", "r²SCAN in the perfect crystal": "4 Cd at 2.24 Å, 0.0 μB, and metastable, as freeing carriers to a band gains 0.61 eV"}}, "charge_levels": {"about": "Transitions between the charges that count, in eV above the perfect crystal's valence edge, so with no shallow, hydrogen-like ones. HSE06 has only the charges that r²SCAN makes stable in or near its gap, at the core or in the crystal. The core's are given only within the window in which the clean core stays neutral, as judged by the clean array's bands and by opening a bond to trap two carriers. Here it's narrowed by a deeper trap, which separate runs found by relaxing a guest's charged form without the guest.", "r²SCAN": {"crystal's_gap": 1.17, "in_the_perfect_crystal": "none found", "window": [0.12, 1.07], "at_the_core": "none found", "binding_eV_with_the_Fermi_level_at_the_window's_ends": [0.56, 0.56]}, "HSE06": {"crystal's_gap": 1.52, "in_the_perfect_crystal": "none found", "window": [0.25, 1.41], "at_the_core": {"+2/0": 0.31}, "binding_eV_with_the_Fermi_level_at_the_window's_ends": [0.88, 0.76]}}, "by_place": {"about": "r²SCAN's binding at each unlike place that it relaxed, with the charge 0 there and in the perfect crystal.", "columns": ["x from the core's middle (Å)", "y", "the clean site's volume (% over the crystal's)", "nearest atoms", "binding (eV)"], "rows": [[-0.8, -2.2, -1.4, "3 Cd at 2.11–2.14 Å", 0.56], [1.7, 1.5, -1.7, "3 Cd at 2.11–2.14 Å", 0.56], [-2.3, 1.6, -0.1, "3 Cd at 2.11–2.14 Å", 0.51], [3.2, -2.2, -2.9, "3 Cd at 2.11–2.14 Å", 0.31], [3.0, -2.1, -2.9, "4 Cd at 2.22–2.28 Å", 0.2], [-13.6, 9.4, -0.1, "4 Cd at 2.27–2.28 Å", 0.02, "between the dislocations"], [3.8, 5.6, 0.7, "4 Cd at 2.27–2.29 Å", -0.07]]}, "structures_in_r²SCAN": {"about": "Of the main states. Atoms are given in Å from the guest, with z along the line, and at the core y normal to {111}. The crystal's nearest neighbours are 2.84 Å apart. A Löwdin charge depends on its basis, and suits only a comparison of the two places.", "clean_core": {"period_ang": 4.64, "in_9.27_ang_of_line": {"rings_of_3_4_5_or_7_atoms": {}, "atoms_without_their_four_usual_neighbours": {}}, "shortest_and_longest_bonds_ang": {"Cd–Te": [2.8, 3.01]}, "least_and_greatest_bond_angle_deg": [89, 134]}, "at_the_core": {"ang_from_the_core's_middle": 2.3, "clean_site's_Voronoi_volume_percent_over_the_crystal's": -1.4, "clean_site's_neighbours": {"Cd": 4}, "electron's_potential_energy_at_the_clean_site_over_the_far_atoms'_eV": 0.03, "nearest_atoms": "3 Cd at 2.11–2.14 Å", "ang_off_its_site": 1.16, "host_atoms_that_moved_over_0.3_bonds": 1, "Lowdin_charge_e": -1.24, "moment_added_to_the_cell_muB": 0.0, "atoms": ["O 0.00 0.00 0.00", "Cd -1.58 1.04 0.92", "Cd -0.21 -2.07 -0.46", "Cd 1.90 0.84 0.50", "Te -0.29 0.34 3.68", "Te 3.37 0.22 -1.96", "Te 1.02 -3.49 1.77", "Te -1.94 3.83 -0.01", "Te 0.88 -3.30 -2.82", "Te -2.89 -3.29 -0.89", "Te -4.34 0.33 1.00", "Te 1.97 3.74 1.48", "Te 3.65 0.18 2.66", "Cd -0.32 -2.47 4.02", "Cd 0.65 4.88 -0.71", "Cd 2.12 1.24 -4.34", "Cd 3.60 -2.57 -2.37", "Cd 3.67 -2.63 2.33"]}, "in_the_perfect_crystal": {"nearest_atoms": "4 Cd at 2.28 Å", "ang_off_its_site": 0.0, "host_atoms_that_moved_over_0.3_bonds": 0, "Lowdin_charge_e": -1.21, "moment_added_to_the_cell_muB": 0.0, "relaxation_volume_from_the_cell's_pressure_ang3": -53.8, "atoms": ["O 0.00 0.00 0.00", "Cd 0.00 -2.28 0.00", "Cd 2.15 0.76 0.00", "Cd -1.07 0.76 -1.87", "Cd -1.07 0.75 1.87", "Te -1.29 3.62 2.24", "Te 1.27 -3.64 -2.22", "Te -1.29 3.62 -2.24", "Te -3.84 0.01 2.24", "Te -3.84 0.01 -2.24", "Te 3.86 0.01 -2.22", "Te 1.28 -3.64 2.22", "Te 3.86 0.01 2.22", "Te 2.59 3.63 0.00", "Te -2.56 -3.65 0.00", "Te -0.02 0.01 -4.48", "Te -0.02 0.01 4.48"]}}, "run_times": ["r²SCAN relaxation of the host alone in the dipole's cell, with a search for lower electronic states, in our DFT code (576 atoms): 68 s on one H100.", "a search of a defect's sites and shapes, with the learned potential PET-MAD, 2 runs (576 atoms): 150 to 151 s each on 16 vCPUs (Intel Xeon).", "r²SCAN relaxation of the defect in the dipole's cell, with a search for lower electronic states, in our DFT code, 12 runs (576 atoms): 67 to 142 s each on one H200.", "relaxations with a learned potential, and not DFT, 8 runs (576 atoms): 5 to 20 s each on one shared H100.", "r²SCAN relaxation of the defect in the dipole's cell, with a search for lower electronic states, in our DFT code, 3 runs (576 atoms): 77 to 95 s each on one H100.", "r²SCAN relaxation of the host after the guest has left, in the dipole's cell, with a search for lower electronic states, in our DFT code, 3 runs (576 atoms): 88 to 123 s each on one H100.", "HSE06 single point of the defect in the dipole's cell, with a search for lower electronic states, in our DFT code (576 atoms): 168 s on one H100.", "HSE06 single point of the host alone in the dipole's cell, with a search for lower electronic states, in our DFT code (576 atoms): 155 s on one H100.", "HSE06 single point of the defect in the dipole's cell, with a search for lower electronic states, in our DFT code (576 atoms): 144 s on one H200.", "r²SCAN relaxation of carriers that the clean core traps, in the dipole's cell, with a search for lower electronic states, in our DFT code (576 atoms): 76 s on one H100.", "r²SCAN relaxation of carriers that the clean core traps, in the dipole's cell, with a search for lower electronic states, in our DFT code (576 atoms): 81 s on one H200.", "dielectric-dependent r²SCAN hybrid single point of the defect in the dipole's cell, with a search for lower electronic states, in our DFT code (576 atoms): 208 s on one H200.", "dielectric-dependent r²SCAN hybrid single point of the host alone in the dipole's cell, with a search for lower electronic states, in our DFT code (576 atoms): 225 s on one H100.", "r²SCAN relaxation of the host alone in the perfect supercell, with a search for lower electronic states, in our DFT code (576 atoms): 61 s on one H100.", "r²SCAN relaxation of the defect in the perfect supercell, with a search for lower electronic states, in our DFT code, 8 runs (576 atoms): 62 to 232 s each on one H200.", "r²SCAN relaxation of the defect in the perfect supercell, with a search for lower electronic states, in our DFT code, 2 runs (576 atoms): 76 to 87 s each on one H100.", "HSE06 single point of the defect in the perfect supercell, with a search for lower electronic states, in our DFT code (576 atoms): 170 s on one H100.", "HSE06 single point of the host alone in the perfect supercell, with a search for lower electronic states, in our DFT code (576 atoms): 135 s on one H200.", "HSE06 single point of the defect in the perfect supercell, with a search for lower electronic states, in our DFT code (576 atoms): 150 s on one H200.", "dielectric-dependent r²SCAN hybrid single point of the defect in the perfect supercell, with a search for lower electronic states, in our DFT code (576 atoms): 238 s on one H100.", "dielectric-dependent r²SCAN hybrid single point of the host alone in the perfect supercell, with a search for lower electronic states, in our DFT code (576 atoms): 201 s on one H200."]}